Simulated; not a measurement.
{"formula": "CrSbO4", "space_group": "I-4m2", "property": "Mössbauer parameters", "of": {"nucleus": "121Sb"}, "method": {"name": "r²SCAN", "program": "dft", "known_error": "In our tests its isomer shifts missed 16 measured ones by 0.5 mm/s on average, and its quadrupole couplings missed 83 measured ones of various elements, three of them Sb's, by 10% in the median."}, "notes": ["The parameters are for atoms at rest. Velocities are for the γ ray of 37.13 keV. They are calculated without the U, on the structure and in the magnetic order that r²SCAN+U gave. The coupling is eQVzz, for the ground level's tabulated quadrupole moment Q of −543 mb (Stone, IAEA, INDC(NDS)-0833, 2021).", "The hyperfine field rests on the calculated magnetic order, leaves out its orbital and dipolar parts, and isn't given as a value. At Sb in Pd₂MnSb it was 15% too large (Phys. Rev. C 13, OSTI 7362589).", "The isomer shift is against InSb, from the density at the nucleus by a straight line that is fitted to the measured shifts of 16 sites. In our tests that line put InSb itself at +0.47 mm/s, and not at zero. How well it ranks similar crystals hasn't been tested.", "Spin–orbit coupling is left out, which can move the gradients at and beside Sb. In our tests it moved some heavy elements' by next to nothing, and Bi's in Bi₂Se₃ by over half.", "The gradients are those of the magnetic state, whose order, uneven filling of the orbitals or slight distortion can give a site a gradient or an asymmetry that the structure's symmetry forbids.", "The remaining notes are on the crystal's structure and ground state.", "In our tests on oxides, the gap in r²SCAN with a U missed measured ones by 0.5 eV on average, and was about as often too wide as too narrow.", "r²SCAN+U can choose the wrong magnetic order, or give one to a crystal that really has none."], "structure": {"cell": {"a": 3.913, "c": 9.465}, "sites": [["Cr", "2a", 0, 0, 0], ["Sb", "2c", 0, 0.5, 0.25], ["O", "4e", 0, 0, 0.2099], ["O", "4f", 0, 0.5, 0.0434]], "relaxed_in": "r²SCAN+U (U = 1 eV on Cr)", "starting_structure": "a calculated one from the Materials Project"}, "values": {"sites": {"Sb": {"isomer_shift_mm_per_s": 7.73, "quadrupole_coupling_mm_per_s": 6.64, "Vzz_1e21_V_per_m2": -15.1, "asymmetry": 0, "Vzz_axis": "along c (towards a neighbouring O)", "contact_hyperfine_field_T": null}}}, "ground_state": {"method": "r²SCAN+U", "program": "dft", "energy_above_hull_meV_per_atom": 104, "magnetic_order": "antiferromagnetic"}, "notes_on_the_results": {"notes": ["At Sb the calculation gives a contact hyperfine field of zero.", "By Löwdin's projections, Sb's valence shell holds 1.00 s and 1.73 p electrons, of which the p orbital along the axis of Vzz holds 0.58 electrons, and the two across it 0.58 each on average. These counts move charge from anions to cations, so they compare only between sites with like neighbours, and to about 0.03 electron. In our tests an imbalance of under 0.2 electron followed the gradient poorly. In a few test crystals an s electron was worth about −19 mm/s of shift, and a p electron +1.", "The remaining notes are on the crystal's structure and ground state.", "The crystal lies 104 meV per atom above another structure of this formula, one built by analogy with a form of VSbO₄, in space group I4_1md."]}, "run_times": {"this_property": ["r²SCAN single point, 2 runs (12 atoms, spin-polarised): 9 s (64 k-points) and 15 s (256 k-points) on 4 vCPUs (AMD EPYC).", "r²SCAN single point with electric field gradients (12 atoms, 256 k-points, spin-polarised): 24 s on 4 vCPUs (AMD EPYC).", "r²SCAN single point (12 atoms, 256 k-points, spin-polarised): 35 s on 4 vCPUs (AMD EPYC).", "Together these used 5.5 vCPU-minutes."]}}